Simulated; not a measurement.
{"formula": "Tl2O", "space_group": "R-3m", "property": "infrared spectrum", "method": {"name": "r²SCAN+rVV10, from the harmonic vibrations at Γ and the Born charges, with the response to a field in r²SCAN", "program": "dft", "known_error": "In our tests of r²SCAN on 200 measured infrared and Raman lines of 41 crystals, half of the frequencies were within 1.6% and nine in ten within 7%, soft ones worst, but no intensity was compared with a measurement."}, "notes": ["By symmetry, the optical modes are 3A1g + 3Eg, seen in Raman spectra alone; and 2A2u + 2Eu, seen in infrared spectra alone.", "The lines are at their harmonic, transverse frequencies. Stability away from Γ wasn't calculated. Intensities are areas, averaged over directions and for a mole of the formula as it's written. A relative one has the largest as 100, and is null where symmetry forbids the line. Brackets give the direction of the field that is absorbed. Only the main shares of the kinetic energy are given.", "The values leave out spin–orbit coupling.", "The remaining notes are on the crystal's structure and ground state.", "With spin–orbit coupling a gap in r²SCAN+rVV10 is usually too narrow, so it needn't be nearer the real one than the gap without."], "caution": "Some of these results are doubtful; see the notes after them.", "values": {"infrared_active_lines": 4, "strongest_line_cm-1": 151, "its_intensity_km_per_mol": 1179, "total_intensity_km_per_mol": 2015, "highest_polar_longitudinal_frequency_cm-1": 389, "lines": [{"frequency_cm-1": 17, "symmetry": "Eg", "relative_intensity": null, "raman_active": true, "kinetic_energy": "Tl 96%"}, {"frequency_cm-1": 32, "symmetry": "A1g", "relative_intensity": null, "raman_active": true, "kinetic_energy": "Tl 96%"}, {"frequency_cm-1": 43, "symmetry": "Eu (⊥ c)", "relative_intensity": 0, "raman_active": false, "kinetic_energy": "Tl 100%"}, {"frequency_cm-1": 45, "symmetry": "Eg", "relative_intensity": null, "raman_active": true, "kinetic_energy": "Tl 100%"}, {"frequency_cm-1": 106, "symmetry": "A2u (∥ c)", "relative_intensity": 0, "raman_active": false, "kinetic_energy": "Tl 100%"}, {"frequency_cm-1": 112, "symmetry": "A1g", "relative_intensity": null, "raman_active": true, "kinetic_energy": "Tl 100%"}, {"frequency_cm-1": 151, "symmetry": "Eu (⊥ c)", "relative_intensity": 100, "raman_active": false, "kinetic_energy": "O 96%"}, {"frequency_cm-1": 155, "symmetry": "Eg", "relative_intensity": null, "raman_active": true, "kinetic_energy": "O 96%"}, {"frequency_cm-1": 310, "symmetry": "A2u (∥ c)", "relative_intensity": 71, "raman_active": false, "kinetic_energy": "O 96%"}, {"frequency_cm-1": 408, "symmetry": "A1g", "relative_intensity": null, "raman_active": true, "kinetic_energy": "O 96%"}]}, "structure": {"cell": {"a": 3.502, "c": 38.315}, "sites": [["Tl", "6c", 0, 0, 0.1225], ["Tl", "6c", 0, 0, 0.2897], ["O", "6c", 0, 0, 0.4165]], "relaxed_in": "r²SCAN+rVV10", "starting_structure": "a measured one from the Crystallography Open Database"}, "ground_state": {"method": "r²SCAN+rVV10", "program": "dft", "energy_above_hull_meV_per_atom": 0, "magnetic_order": "none"}, "notes_on_the_results": {"notes": ["The Born charges, as means over directions and each element's atoms, are 1.62 for Tl and −3.25 for O.", "The lowest vibration at Γ, at 17 cm⁻¹, is too near zero to tell whether the crystal would distort.", "The remaining notes are on the crystal's structure and ground state.", "At its size, the gap in r²SCAN+rVV10 is typically 20 to 40% too narrow, by our tests, and can be under half the real one."]}, "run_times": {"this_property": ["r²SCAN+rVV10 finite-difference Γ-point phonons with their ground state (6 atoms, 196 k-points): 17 s on 16 vCPUs (AMD EPYC).", "r²SCAN DFPT permittivity and Born charges with their ground state (6 atoms, 196 k-points, 1,323-point k-mesh for the density and further k-points of its own for the field's response): 42 s on 16 vCPUs (AMD EPYC).", "Together these used 16 vCPU-minutes."]}}